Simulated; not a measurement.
{"formula": "ErBi2O4Cl", "space_group": "P4/mmm", "property": "elastic stiffness", "method": {"name": "r²SCAN, from the stresses under strains of about 1% with the atoms relaxed, at 0 K", "program": "our DFT code", "known_error": "In our tests of r²SCAN on semiconductors and insulators without moments, the bulk modulus was typically 6% from the measured one (167 crystals), and the shear modulus 4%, mostly too high (57)."}, "notes": ["The constants are the independent ones, in Voigt's notation, with x along a and y in the plane of a and b.", "The first three moduli are a polycrystal's, as Hill's means of Reuss's and Voigt's bounds, and they give the sound speeds and the Debye temperature. The hydrostatic bulk modulus is a single crystal's, in the limit of zero pressure. The minimum conductivity is Cahill's estimate of what vibrations alone would carry in the same solid fully disordered, at high temperature, and isn't the crystal's.", "An elastically stable crystal can still have unstable vibrations.", "With 4f held in the core, any softening from those electrons' order or their response to a strain is left out. In our tests on 19 such crystals of trivalent lanthanides, eight of them elements, the bulk modulus was typically 4% from the measured one.", "The values leave out spin–orbit coupling.", "The remaining notes are on the crystal's structure and ground state.", "Er is calculated as trivalent, with its 4f electrons held in the core, so their moment and levels are left out. Its PAW file is pslibrary's, regenerated with an added f projector that was set by agreement with VASP.", "The gap in r²SCAN is typically 20 to 30% too narrow, by our tests.", "With spin–orbit coupling a gap in r²SCAN is usually too narrow, so it needn't be nearer the real one than the gap without.", "The ground state's values with spin–orbit coupling are our DFT code's without it, plus the changes that VASP finds in r²SCAN, since our DFT code can't add it with our PAW files that hold 4f electrons in the core."], "caution": "The crystal's structure or ground state is in some doubt; see the notes after the results.", "structure": {"cell": {"a": 3.84, "c": 8.956}, "sites": [["Er", "1a", 0, 0, 0], ["Bi", "2h", 0.5, 0.5, 0.2761], ["O", "4i", 0, 0.5, 0.1513], ["Cl", "1b", 0, 0, 0.5]], "relaxed_in": "r²SCAN", "starting_structure": "a measured one from the Crystallography Open Database"}, "values": {"bulk_modulus_GPa": 79.5, "shear_modulus_GPa": 42.8, "young_modulus_GPa": 109, "poisson_ratio": 0.27, "elastically_stable": true, "elastic_constants_GPa": {"C11": 185, "C12": 101, "C13": 32.2, "C33": 92.0, "C44": 24.8, "C66": 95.9}, "density_g_per_cm3": 8.61, "hydrostatic_bulk_modulus_GPa": 71.0, "bulk_modulus_bounds_GPa": [71.0, 88.0], "shear_modulus_bounds_GPa": [36.6, 48.9], "universal_anisotropy_index": 1.9, "bulk_over_shear_modulus": 1.86, "young_moduli_along_x_y_z_GPa": [128, 128, 84.7], "linear_compressibilities_along_x_y_z_per_TPa": [2.47, 2.47, 9.14], "longitudinal_sound_speed_km_per_s": 3.98, "transverse_sound_speed_km_per_s": 2.23, "mean_sound_speed_km_per_s": 2.48, "debye_temperature_K": 290, "minimum_lattice_thermal_conductivity_W_per_m_K": 0.72}, "ground_state": {"method": "r²SCAN", "program": "our DFT code", "energy_above_hull_meV_per_atom": 0, "magnetic_order_without_4f_moments": "none"}, "notes_on_the_results": {"notes": ["The remaining notes are on the crystal's structure and ground state.", "The ground state's band edges weren't searched for again with spin–orbit coupling, so its gap with that may be too wide."]}, "run_times": {"this_property": ["Our DFT code, r²SCAN relaxation in a fixed cell for the elastic constants, 5 runs (8 atoms, 128 k-points): from 9 s (1 step) to 22 s (5 steps) on 4 vCPUs (AMD EPYC), summing to 88 s."]}}